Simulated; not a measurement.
{"material": "amorphous InGaZnO₄", "defect": "Cu in place of In", "method": "These results are calculated by density functional theory, in the hybrid HSE06 unless a key names another functional. The film is modelled by 6 periodic cells, with no surface, which were chosen from 8 for a low energy and a wide gap. First the learned potential PET-MAD-S 1.6 quenched them from the melt at about 60 K/ps, with springs to keep hot anions from pairing. r²SCAN then aged each by keeping whichever of over 100 local disturbances lowered it, and r²SCAN+rVV10 relaxed it to zero stress. Plain r²SCAN then relaxed its atoms once more. Each site is a random In atom of a cell. The film only relaxes about the defect, and isn't melted or annealed with it, so an impurity that was there during growth may be bonded otherwise. Our plane-wave PAW DFT code relaxed each charge at fixed volume and spin, first in r²SCAN (500 eV) from distorted starts and from the neighbouring charges' structures, and then in HSE06 (450 eV) from the best of those, and at some sites also from the bond that two holes make in the cell with nothing added, at the k-point (¼, ¼, ¼), with Γ too for the band edges. Spin–orbit coupling and zero-point motion are left out. Charged cells have Kumagai and Oba's correction, and vertical levels that of Gake et al., both in our own code, with the film's dielectric constants from perturbation theory in r²SCAN, at Γ in one to three of its cells. A carrier that is trapped away from the defect gets a point charge of its own, even in a neutral cell. Where such a neutral has one pair and no spin, the defect's point charge is shifted by the dipole of the ions' moves. With a distant carrier the correction is rough, and can be off by more than the error stated below.", "known_error": "In our tests, mostly on vacancies, H and main-group guests in oxides and nitrides, a site's thermodynamic level in HSE06 moved by 0.05 eV in VASP at the same structures (root mean square), by 0.2 in a cell four times as large, and by 0.2 with 60% more starts, which moved a mean of six sites by 0.1. Most hardly moved, and a few by 1 eV or more. Those starts moved HSE06's vertical levels by 0.4 eV, and formation energies in both HSE06 and r²SCAN by 0.2, apart from two sites in Si₃N₄. Where we compared them, HSE06's gaps of such cells lay from about 1.5 eV under measured ones (SiO₂ and AlN) to about 1 over (Nb₂O₅), so whether a level near an edge is in a real film's gap isn't settled.", "check_against_measurements": "In HSE06, eleven vertical levels in amorphous oxides were 0.9 eV from measured absorption, photoemission and detrapping energies (root mean square), which misses our bar of 0.6, though an absorption also has the attraction that these leave out. The error in a change was 1.2 eV, against 2.1 for predicting none. HSE06's thermodynamic levels in two silicate glasses failed against redox potentials in melts: under 80% of pairs were in order, and changes were worse than predicting none. A melt compensates each charge and these cells don't, and the errors follow the defect's charge, by about 1 eV for each unit.", "definitions": "A level is the Fermi level at which two relaxed charges are equal in energy, whatever barrier lies between them. A vertical level keeps the atoms of its first charge, and has no attraction between electron and hole. Each method's edges are its own highest filled and lowest empty levels of the same cell with nothing added. They can be tail states, and they and the film's own traps can lie on the miscoordinated atoms that a fast quench leaves. U is the level at which a charge gains an electron less that at which it loses one. It is given only at sites where every carrier is on or beside the defect, and the spin on the Cu changes in both steps with no bond between anions made or broken, so its mean needn't be the difference of the mean levels. A carrier counts as spread if under about half of it lies in a sphere of 15 atoms' volume. So small a cell can't hold a shallow, hydrogen-like state. A state with no unpaired electron is spin-restricted. Some vertical levels' final states were also tried with two unpaired electrons, of parallel or opposed spins, and the lowest that is on or beside the defect counts. Each method has its own state of each charge, which is the lowest that it found before any correction, except that one with a spread carrier has to be 0.7 eV lower to count, and one with a carrier trapped elsewhere 0.5 eV. Charges that weren't tried can be lower, as the film itself can trap further carriers. A bond is any contact within 0.45 Å of the covalent radii's sum that no third atom bridges at over 80°. But two cations, or two anions, that have two N or O neighbours in common count as bonded only if they share a filled orbital near the gap. Formation energies have the Fermi level at the method's own valence edge, and exchange atoms with fcc Cu and tetragonal In. They leave out what the glass itself gained, where undoing the defect shows a gain. If the Cu held all the change, its formal valence would be the charge plus 3. An atom's spin or share is that in its Voronoi cell. Where a state lists contacts between the film's cations, two that have an N or O neighbour in common appear only if they share a filled orbital near the gap. A real bond can be missing from that list.", "charges_tried": ["+1", "0", "−1", "−2"], "site": "5 of 6", "place_angstrom": [6.97, 5.19, 2.85], "bonds_of_the_In_that_was_there_in_r2scan": "O at 2.10, O at 2.13, O at 2.15, O at 2.27, O at 2.34, O at 2.41 Å", "the_host_cells_atoms_by_number_of_bonds_in_r2scan": {"Ga": {"4": 8, "5": 6, "6": 1}, "In": {"5": 9, "6": 6}, "O": {"3": 26, "4": 33, "5": 1}, "Zn": {"4": 9, "5": 6}}, "structure_before_relaxing_made_from_the_r2scan_host": {"lattice_angstrom": [[10.6, -0.059, 0.395], [-0.066, 11.175, 0.141], [0.393, 0.138, 10.858]], "positions_angstrom": {"Ga1": [1.38, 1.58, 4.5], "Ga2": [7.53, 7.0, 7.79], "Ga3": [9.62, 3.79, 11.62], "Ga4": [6.83, 8.03, 1.94], "Ga5": [9.24, 5.79, 5.77], "Ga6": [1.79, 3.6, 10.09], "Ga7": [7.7, 9.01, 9.91], "Ga8": [8.9, 9.95, 2.84], "Ga9": [10.63, 9.94, 10.48], "Ga10": [6.16, 10.02, 4.34], "Ga11": [10.18, 0.3, 7.82], "Ga12": [4.55, 5.73, 8.02], "Ga13": [0.6, 0.94, 1.08], "Ga14": [3.79, 7.86, 2.95], "Ga15": [2.96, 10.73, 3.1], "In16": [4.74, 8.88, 8.29], "In17": [4.04, 1.18, 6.01], "In18": [5.61, 6.95, 5.17], "In19": [2.23, 6.42, 6.03], "In20": [8.05, 1.34, 9.71], "In21": [6.56, 4.03, 5.97], "In22": [4.73, 2.64, 8.94], "In23": [10.04, 5.07, 8.82], "In24": [2.7, 0.05, 8.93], "In25": [8.59, 1.82, 3.44], "In26": [10.65, 8.45, 7.77], "In27": [0.81, 7.82, 3.64], "In28": [9.82, 7.12, 0.9], "In29": [0.23, 4.5, 3.02], "O30": [0.6, 2.84, 11.37], "O31": [8.21, 6.08, 9.19], "O32": [2.21, 4.14, 2.46], "O33": [0.51, 6.43, 2.05], "O34": [2.48, 11.25, 4.87], "O35": [0.88, 3.6, 8.49], "O36": [1.32, 8.24, 10.39], "O37": [10.33, 5.34, 10.89], "O38": [8.12, 6.76, 2.06], "O39": [5.58, 7.15, 3.04], "O40": [2.74, 2.77, 5.14], "O41": [0.54, 1.57, 6.31], "O42": [2.83, 6.67, 3.99], "O43": [5.39, 4.55, 9.18], "O44": [3.86, 10.44, 7.25], "O45": [8.47, 1.33, 7.61], "O46": [1.84, 1.09, 2.49], "O47": [6.68, 8.7, 5.5], "O48": [3.15, 2.37, 10.46], "O49": [8.86, 3.96, 2.55], "O50": [7.97, 11.05, 4.67], "O51": [1.2, -0.35, -0.07], "O52": [6.78, 8.56, 8.34], "O53": [3.13, 1.77, 7.86], "O54": [9.65, 8.81, 4.06], "O55": [5.58, 0.54, 4.77], "O56": [8.51, 3.34, 10.25], "O57": [6.19, 5.92, 7.02], "O58": [2.16, 9.14, 2.52], "O59": [5.65, 2.38, 6.96], "O60": [4.06, 10.01, 10.06], "O61": [4.07, 7.58, 6.56], "O62": [4.29, 9.35, 4.07], "O63": [10.51, 2.56, 4.36], "O64": [3.48, 7.29, 1.2], "O65": [7.12, 10.67, 10.28], "O66": [7.86, 2.65, 5.19], "O67": [10.95, 5.73, 5.14], "O68": [5.98, 4.92, 0.96], "O69": [9.68, 0.44, 2.34], "O70": [9.35, 9.18, 1.2], "O71": [4.34, 11.2, 1.99], "O72": [1.4, 8.38, 5.66], "O73": [4.21, 7.08, 9.25], "O74": [0.95, 6.62, 7.83], "O75": [9.0, 7.33, 6.73], "O76": [7.11, 1.85, 1.99], "O77": [5.32, 4.84, 4.45], "O78": [6.61, 8.07, 11.09], "O79": [1.01, 10.21, 8.31], "O80": [9.51, 10.02, 7.08], "O81": [9.87, 11.61, 9.85], "O82": [7.02, 9.69, 2.68], "O83": [9.47, 8.56, 9.65], "O84": [2.6, 5.19, 10.42], "O85": [4.55, 2.83, 2.53], "O86": [6.02, 1.85, 10.33], "O87": [9.13, 4.42, 7.02], "O88": [7.72, 5.6, 4.8], "O89": [3.25, 4.88, 7.04], "Zn90": [2.38, 8.95, 0.52], "Zn91": [7.26, 0.97, 6.08], "Zn92": [7.14, 4.77, 10.0], "Zn93": [3.66, 4.05, 3.83], "Zn94": [3.07, 9.4, 5.75], "Zn95": [8.57, 9.28, 5.63], "Zn96": [1.99, 3.18, 6.99], "Zn97": [5.28, 6.62, 10.97], "Zn98": [5.12, -0.26, 0.12], "Zn99": [5.55, 1.21, 2.92], "Zn100": [2.28, 5.76, 1.36], "Zn101": [5.82, 2.95, 1.01], "Zn102": [2.97, 2.49, 1.53], "Zn103": [9.54, 2.65, 6.36], "Zn104": [2.14, 6.77, 9.43], "Cu105": [6.97, 5.19, 2.85]}}, "gap_in_hse06_ev": 2.5, "gap_in_r2scan_ev": 1.34, "levels": [{"charges": "+1/0", "above_valence_edge_in_hse06_ev": 1.41, "below_conduction_edge_in_hse06_ev": 1.09, "above_valence_edge_in_r2scan_ev": -0.13, "notes_on_hse06": ["Here a carrier lies mainly on the film's atoms beyond the defect's first neighbours at charge +1, in a trap that the film has anyway or that the defect made."]}, {"charges": "0/−1", "above_valence_edge_in_hse06_ev": 0.63, "below_conduction_edge_in_hse06_ev": 1.87, "above_valence_edge_in_r2scan_ev": 0.3}, {"charges": "−1/−2", "above_valence_edge_in_hse06_ev": 2.81, "below_conduction_edge_in_hse06_ev": -0.31, "above_valence_edge_in_r2scan_ev": 1.87, "notes_on_hse06": ["Here it lies above the conduction edge, so charge −2 is at best metastable."]}, {"charges": "+1/−1", "above_valence_edge_in_hse06_ev": 1.02, "below_conduction_edge_in_hse06_ev": 1.48, "above_valence_edge_in_r2scan_ev": 0.09, "notes_on_hse06": ["Here a carrier lies mainly on the film's atoms beyond the defect's first neighbours at charge +1, in a trap that the film has anyway or that the defect made."]}], "vertical_levels": [{"from_charge": "0", "to_charge": "−1", "above_valence_edge_in_hse06_ev": 1.65, "below_conduction_edge_in_hse06_ev": 0.86}, {"from_charge": "−1", "to_charge": "−2", "above_valence_edge_in_hse06_ev": 4.02, "below_conduction_edge_in_hse06_ev": -1.52, "notes_on_hse06": ["Here it lies within the conduction band."]}, {"from_charge": "−2", "to_charge": "−1", "above_valence_edge_in_hse06_ev": 1.4, "below_conduction_edge_in_hse06_ev": 1.1}], "u_by_charge_in_hse06_ev": {"−1": 2.18}, "states_in_hse06": [{"charge": "+1", "unpaired_electrons": 1, "carriers": "some trapped elsewhere in the film", "lowest_of_the_charges_tried_at_fermi_levels": "below 1.02 eV", "formation_energy_in_r2scan_ev": 4.08, "correction_included_in_hse06_ev": 0.17, "bonds_of_the_added_Cu": "O at 1.94, O at 1.96, O at 2.05, O at 2.19 Å", "new_bonds_between_anions": ["O50–O55 at 1.45 Å"], "atoms_with_most_spin": [{"atom": "Cu105", "spin": 0.75}], "trapped_pairs": [{"what": "two holes, in a new bond", "mainly_on": [{"atom": "O50", "from_the_added_atom_angstrom": 6.0, "bonds": "O at 1.45, Ga at 1.95, Zn at 1.97 Å"}, {"atom": "O55", "from_the_added_atom_angstrom": 5.0, "bonds": "O at 1.45, Zn at 1.99, In at 2.12 Å"}]}], "other_minima": [{"uncorrected_energy_over_this_in_hse06_ev": 0.79, "unpaired_electrons": 3}, {"uncorrected_energy_over_this_in_hse06_ev": 0.79, "unpaired_electrons": 1}, {"uncorrected_energy_over_this_in_hse06_ev": 1.16, "unpaired_electrons": 3}, {"uncorrected_energy_over_this_in_hse06_ev": 1.16, "unpaired_electrons": 1}, {"uncorrected_energy_over_this_in_hse06_ev": 1.31, "unpaired_electrons": 3, "carriers": "on or beside the defect"}], "unpaired_electrons_tried_in_either_method": [1, 3], "starts": {"HSE06": 8, "r²SCAN": 22}, "largest_force_ev_per_angstrom": 0.044, "relaxed_positions_of_atoms_that_moved_over_0.15_angstrom": {"Ga2": [7.41, 6.9, 7.68], "Ga10": [5.94, 9.44, 4.29], "In18": [5.23, 6.7, 5.13], "In20": [8.1, 1.34, 9.95], "In21": [6.66, 3.91, 5.79], "In25": [8.7, 2.12, 3.36], "In27": [0.67, 7.91, 3.67], "In29": [0.38, 4.54, 3.06], "O39": [5.53, 7.58, 3.14], "O42": [3.17, 6.6, 4.19], "O45": [8.54, 1.4, 7.83], "O47": [6.64, 8.29, 5.51], "O49": [9.14, 3.99, 2.52], "O50": [6.32, 11.02, 5.35], "O54": [9.57, 8.98, 4.16], "O55": [5.53, 0.82, 4.55], "O57": [6.1, 5.78, 6.93], "O61": [3.95, 7.67, 6.62], "O62": [4.1, 9.43, 4.18], "O66": [7.94, 2.34, 5.25], "O68": [6.06, 5.04, 1.11], "O69": [9.71, 0.46, 2.55], "O71": [4.35, 10.88, 1.93], "O76": [7.27, 1.8, 1.91], "O77": [5.43, 4.74, 4.29], "O80": [9.34, 10.03, 7.04], "O82": [7.09, 9.74, 2.83], "O85": [4.58, 2.58, 2.49], "O88": [7.87, 5.29, 4.67], "Zn91": [7.2, 1.01, 6.57], "Zn93": [3.78, 3.89, 3.76], "Zn94": [2.93, 9.46, 5.84], "Zn95": [8.43, 8.98, 5.74], "Zn98": [5.06, -0.31, -0.02], "Zn99": [5.69, 0.92, 2.57], "Zn101": [5.92, 3.09, 1.17], "Cu105": [7.02, 5.35, 2.9]}}, {"charge": "0", "unpaired_electrons": 2, "carriers": "on or beside the defect", "formation_energy_in_r2scan_ev": 3.95, "bonds_of_the_added_Cu": "O at 1.83, O at 1.87, O at 1.90, O at 1.94 Å", "atoms_with_most_spin": [{"atom": "Cu105", "spin": 1.01}, {"atom": "O38", "spin": 0.33, "from_the_added_atom_angstrom": 1.9, "bonds": "Ga at 1.84, Cu at 1.87, In at 2.13 Å"}, {"atom": "O68", "spin": 0.26, "from_the_added_atom_angstrom": 1.8, "bonds": "Cu at 1.83, Zn at 1.94, Zn at 1.96 Å"}, {"atom": "O49", "spin": 0.21, "from_the_added_atom_angstrom": 1.9, "bonds": "Ga at 1.86, Cu at 1.90, In at 2.19, In at 2.45 Å"}], "other_minima": [{"uncorrected_energy_over_this_in_hse06_ev": -0.37, "unpaired_electrons": 2, "carriers": "some trapped elsewhere in the film"}, {"uncorrected_energy_over_this_in_hse06_ev": 0.13, "unpaired_electrons": 0}, {"uncorrected_energy_over_this_in_hse06_ev": 0.22, "unpaired_electrons": 0}, {"uncorrected_energy_over_this_in_hse06_ev": 1.11, "unpaired_electrons": 0, "carriers": "some trapped elsewhere in the film"}, {"uncorrected_energy_over_this_in_hse06_ev": 1.52, "unpaired_electrons": 2, "carriers": "some away from the defect"}], "unpaired_electrons_tried_in_either_method": [0, 2], "starts": {"HSE06": 6, "r²SCAN": 22}, "largest_force_ev_per_angstrom": 0.027, "relaxed_positions_of_atoms_that_moved_over_0.15_angstrom": {"Ga4": [6.81, 7.9, 2.05], "In16": [4.78, 8.93, 8.09], "O38": [8.26, 6.79, 2.24], "O43": [5.41, 4.61, 9.34], "O61": [4.06, 7.68, 6.44], "O68": [6.58, 4.79, 1.24], "O73": [4.15, 7.17, 9.09], "O76": [7.21, 1.67, 2.07], "O77": [5.01, 4.9, 4.85], "O78": [6.79, 7.97, 11.14], "O88": [7.69, 5.51, 4.67], "O89": [3.18, 4.97, 7.19], "Zn92": [7.18, 4.87, 10.16], "Zn97": [5.13, 7.23, 10.74], "Zn101": [6.05, 2.93, 1.16], "Cu105": [7.52, 5.16, 2.78]}}, {"charge": "−1", "unpaired_electrons": 1, "carriers": "on or beside the defect", "lowest_of_the_charges_tried_at_fermi_levels": "above 1.02 eV", "formation_energy_in_r2scan_ev": 4.26, "correction_included_in_hse06_ev": 0.2, "bonds_of_the_added_Cu": "O at 1.89, O at 1.99, O at 2.00, O at 2.23 Å", "atoms_with_most_spin": [{"atom": "Cu105", "spin": 0.76}, {"atom": "O38", "spin": 0.1, "from_the_added_atom_angstrom": 1.9, "bonds": "Ga at 1.81, Cu at 1.89, In at 2.08 Å"}], "other_minima": [{"uncorrected_energy_over_this_in_hse06_ev": 0.21, "unpaired_electrons": 1}], "unpaired_electrons_tried_in_either_method": [1], "starts": {"HSE06": 2, "r²SCAN": 13}, "largest_force_ev_per_angstrom": 0.028, "relaxed_positions_of_atoms_that_moved_over_0.15_angstrom": {"In21": [6.47, 4.01, 5.85], "O49": [8.99, 3.88, 2.52], "O68": [6.19, 4.98, 1.03], "O77": [4.97, 4.92, 4.81], "O88": [7.62, 5.54, 4.64], "O89": [3.18, 4.94, 7.17], "Zn101": [5.95, 3.03, 1.11], "Cu105": [7.26, 5.28, 2.68]}}, {"charge": "−2", "unpaired_electrons": 0, "carriers": "on or beside the defect", "formation_energy_in_r2scan_ev": 6.12, "correction_included_in_hse06_ev": 0.63, "bonds_of_the_added_Cu": "O at 1.83, O at 1.83, O at 2.27 Å", "other_minima": [{"uncorrected_energy_over_this_in_hse06_ev": 0.7, "unpaired_electrons": 2, "carriers": "some away from the defect"}], "unpaired_electrons_tried_in_either_method": [0, 2], "starts": {"HSE06": 2, "r²SCAN": 15}, "largest_force_ev_per_angstrom": 0.011, "relaxed_positions_of_atoms_that_moved_over_0.15_angstrom": {"Ga2": [7.59, 7.18, 7.86], "Ga4": [6.74, 7.85, 1.95], "Ga12": [4.57, 5.76, 7.73], "In18": [5.77, 6.84, 5.09], "In21": [6.46, 3.91, 6.16], "O38": [8.08, 6.67, 1.69], "O42": [2.67, 6.72, 3.93], "O43": [5.65, 4.26, 8.29], "O49": [9.09, 3.85, 2.57], "O52": [6.81, 8.75, 8.39], "O55": [5.42, 0.49, 4.55], "O57": [6.25, 6.26, 7.05], "O59": [5.7, 1.96, 6.92], "O65": [7.24, 10.73, 10.52], "O68": [5.54, 4.81, 0.29], "O70": [9.52, 9.18, 1.23], "O73": [4.24, 6.98, 9.12], "O77": [4.95, 4.86, 5.11], "O82": [7.04, 9.53, 2.69], "O88": [7.64, 5.46, 5.02], "O89": [3.02, 4.93, 7.17], "Zn92": [7.1, 4.72, 9.68], "Zn101": [5.98, 3.24, 1.17], "Cu105": [8.01, 5.72, 3.25]}}]}